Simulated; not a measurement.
{"formula": "PdCrBr6", "space_group": "C2/m", "property": "refractive index and optical absorption", "method": {"name": "r²SCAN+U+rVV10 by independent particles, moved to HSE06's gap, without excitons, local fields, phonons or spin–orbit coupling", "program": "dft", "known_error": "We have no test on magnets, and in our tests on 54 other crystals with direct gaps over 1.2 eV, it missed the refractive index measured below the gap by 3% on average."}, "notes": ["HSE06 can hold up moments and open a false gap in a compound that is really a metal, as many with one d electron or a mixed valence are.", "The onsets share the error of HSE06's gap. In our tests on 44 magnetic insulators of 3d metals, HSE06 missed the measured gap, mostly an edge of absorption, by 0.7 eV on average, and was usually too wide.", "The remaining notes are on the crystal's structure and ground state.", "In our tests on five chlorides and bromides, the gap in r²SCAN with a U was up to 1.5 eV too narrow.", "r²SCAN+U+rVV10 can choose the wrong magnetic order, or give one to a crystal that really has none."], "caution": "Some of these results are doubtful; see the notes after them.", "values": {"refractive_index_at_long_wavelengths": 2.53, "electronic_permittivity": 6.39, "refractive_index_at_589_nm": 2.13, "refractive_index_at_589_nm_by_polarisation": {"at 57° from a": 1.87, "at 31° from c": 2.06, "along b": 2.46}, "birefringence_at_long_wavelengths": 0.574, "birefringence_at_589_nm": 0.592, "abbe_number": null, "onset_of_direct_absorption_at_1_per_μm_eV": 1.38, "onset_above_band_gap_eV": 0.05, "onset_of_direct_absorption_at_10_per_μm_eV": 1.56, "direct_absorption_at_589_nm_per_μm": 4.6, "efficiency_of_an_ideal_solar_cell_0.5_μm_thick_by_direct_absorption_percent": 31.0}, "structure": {"cell": {"a": 6.828, "b": 11.085, "c": 6.497, "beta": 116.11}, "sites": [["Pd", "2a", 0, 0, 0], ["Cr", "2d", 0, 0.5, 0.5], ["Br", "4i", 0.3259, 0, 0.7669], ["Br", "8j", 0.2286, 0.1564, 0.2615]], "relaxed_in": "r²SCAN+U+rVV10 (U = 1 eV on Cr)", "starting_structure": "a calculated one from the Alexandria database"}, "ground_state": {"method": "r²SCAN+U+rVV10", "program": "dft", "energy_above_hull_meV_per_atom": 104, "magnetic_order": "antiferromagnetic"}, "notes_on_the_results": {"notes": ["Every transition is moved up by 0.94 eV, which makes the least direct gap 1.37 eV, as in HSE06. The band gap in HSE06 is 1.33 eV, and without phonons nothing is absorbed between the two.", "The transition across r²SCAN+U+rVV10's least direct gap is weak: its Kane energy 2|p|²/m is 0.02 eV, as a mean over polarisations. The first transition at that point whose mean Kane energy is 1 eV or more lies 2.94 eV higher.", "Some polarisation reaches 1 per μm at 1.37 eV, and at 1.56 eV all of them do, a spread of 0.19 eV. The first polarisation lies at 3° from c and the last at 41° from a, 78° apart.", "Up to 8 eV, the mean ε₂, smoothed by 0.1 eV, has peaks of 4.5 at 1.8 eV, 8.0 at 3.0 eV, 5.4 at 4.6 eV and 3.9 at 5.9 eV.", "Light of 589 nm lies above the direct gap, so the index there is the real part of a complex one, which we haven't tested and which can change fast with the wavelength. The mean index rises by 0.5226 from 656 to 486 nm, for an Abbe number of 2.2, which doesn't count, since the crystal absorbs at or near those wavelengths.", "Sunlight (AM1.5G) offers 35.1 mA/cm² above the band gap of 1.33 eV, of which a film 500 nm thick on a mirror, with no reflection at its front, absorbs 32.5. With only the radiative loss of a perfect absorber with that gap, a film's efficiency would be 31.0%. That is as uncertain as the absorption near the edge.", "The shift exceeds the gap that it corrects, so the strength of the absorption near the edge is uncertain. Where that absorption is strong, the index is uncertain too, even at long wavelengths. In a magnet one shift for all transitions is crude, and those within an ion's own shell, which colour many such crystals, are missing. Its magnetic order, with its orbitals, has less symmetry than the given structure, and so adds to any difference between polarisations. Domains, or warmth, would average that part out. Local fields would lower the index and the absorption most for light polarised perpendicular to its chains."]}, "run_times": {"this_property": ["HSE06 single point with band energies (16 atoms, 18 k-points, bands at 11 k-points, spin-polarised): 84 s on 16 vCPUs (Intel Xeon).", "r²SCAN+U+rVV10 single point with independent-particle optics (16 atoms, 108 k-points, 173 bands, k·p interpolation between the k-points, spin-polarised): 3.1 min on 16 vCPUs (Intel Xeon).", "r²SCAN+U+rVV10 single point with independent-particle optics (16 atoms, 108 k-points, 1 k-point for the optics, 41 empty bands, spin-polarised): 71 s on 16 vCPUs (Intel Xeon).", "Together these used 91 vCPU-minutes."]}}